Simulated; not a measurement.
{"series": "on hydroxylated anatase TiO₂(001), with 4.7 terminal OH per nm²: M(C₅H₅)(NMe₂)₃ binds at O–H and loses NMe₂ as HNMe₂", "what_changes": "the central atom M", "about": "These values are gathered from the members' own records, and the series may have further members that aren't given here. A pair of members is compared in the methods that have both. The methods disagree on it if two put it in opposite orders, each by more than any stated margin, and it's otherwise too close to tell if one is within that margin. Signs are counted likewise. A percentage is null where the mean size is within the margin. Agreement between methods doesn't show that they're right.", "quantities": [{"quantity": "the reaction energy, in eV", "methods_and_checks": ["Plane-wave PAW DFT on slabs in the DFT code, with no zero-point terms. A learned potential proposed the structures, r²SCAN+rVV10 converged them, and any other method is a single point on those. This sort of step missed our check against measurements. Against 4 measured apparent activation energies, of silanes with silica's OH and of water with Al–CH₃, with zero-point terms added, r²SCAN+rVV10 was off by 0.27 eV on average (31% of their mean size), and too low in 2. On the same structures the error was 0.26 eV (30%) in HSE06-D3(BJ), 0.28 eV (33%) in rev-vdW-DF2, 0.48 eV (56%) in RPBE. Of 5 differences over 0.3 eV between those cases, r²SCAN+rVV10 had the right sign in 3, and was off by 0.45 eV (55%) on average. One reference was measured in supercritical CO₂, and one is our slope through two measured rates. No barrier of a metal precursor, or on a nitride, was checked. As a rough test of energies, one molecule's ligand exchanges in r²SCAN+rVV10 released this share of a whole cycle's measured heat, which includes the film's condensation: 72% for Al₂O₃. RPBE has no dispersion term, so can put a state that dispersion binds, as it does a large adsorbed molecule, far too high. The methods' agreement is therefore also counted without it."], "members": [{"member": "Ti", "note": "Its own record lists a doubt.", "r²SCAN+rVV10": -1.75, "HSE06-D3(BJ)": -1.89, "rev-vdW-DF2": -1.53, "RPBE": -0.54}, {"member": "Zr", "r²SCAN+rVV10": -1.87, "HSE06-D3(BJ)": -2.04, "rev-vdW-DF2": -1.68, "RPBE": -0.79}], "agreement": {"margin": 0.03, "all methods but RPBE": {"on_each_member's_sign": {"agree": 2, "disagree": 0}, "on_each_pair's_order": {"agree": 1, "disagree": 0}}, "all methods": {"on_each_member's_sign": {"agree": 2, "disagree": 0}, "on_each_pair's_order": {"agree": 1, "disagree": 0}}, "HSE06-D3(BJ) against r²SCAN+rVV10": {"on_each_member's_sign": {"agree": 2, "disagree": 0}, "on_each_pair's_order": {"agree": 1, "disagree": 0}, "mean_difference": -0.155, "mean_absolute_difference_as_percent_of_the_mean_size": 8.6, "mean_absolute_difference_in_changes_between_members_as_percent_of_their_mean_size": 25.0}, "rev-vdW-DF2 against r²SCAN+rVV10": {"on_each_member's_sign": {"agree": 2, "disagree": 0}, "on_each_pair's_order": {"agree": 1, "disagree": 0}, "mean_difference": 0.205, "mean_absolute_difference_as_percent_of_the_mean_size": 11.3, "mean_absolute_difference_in_changes_between_members_as_percent_of_their_mean_size": 25.0}, "RPBE against r²SCAN+rVV10": {"on_each_member's_sign": {"agree": 2, "disagree": 0}, "on_each_pair's_order": {"agree": 1, "disagree": 0}, "mean_difference": 1.15, "mean_absolute_difference_as_percent_of_the_mean_size": 63.3, "mean_absolute_difference_in_changes_between_members_as_percent_of_their_mean_size": 108.3}}}]}